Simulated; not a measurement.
{"formula": "Mg6Se5S", "space_group": "C2/m", "property": "Seebeck coefficient against doping and temperature", "of": {"carriers": "holes"}, "method": {"name": "Boltzmann equation at a constant relaxation time, on HSE06's bands with spin–orbit coupling, as our own script fitted them to its levels and r²SCAN's", "program": "Our DFT code and BoltzTraP2 26.3.1", "known_error": "In our only tests with gaps over 1 eV in r²SCAN, on three oxides and TiCoSb, whose gaps reach 2.2 eV, it fell short of all 14 measured coefficients, typically by a third."}, "notes": ["BoltzTraP2 interpolated the bands from 455 k-points that symmetry leaves distinct, and misses further points near the edges by about 1 meV.", "Each mass is that of one parabolic band with as many holes and the same conductivity or Seebeck coefficient.", "The values without an axis are for grains of all orientations side by side. In so low a symmetry the axes are the conductivity's principal ones, which are found anew at each doping and temperature.", "While one sign of carrier conducts, the coefficient depends on how the relaxation time changes with energy, and not on its length. The second set of values has scattering in proportion to the density of states, which in doped crystals missed measurements by more, nearly always falling short, and sometimes had the wrong sign.", "Doping only moves the Fermi level in the static crystal's bands, which is crude at 10²¹ per cm³. Phonon drag and polarons are left out, and whether the crystal can be so doped or so heated isn't calculated.", "The remaining notes are on the crystal's structure and ground state.", "The gap in r²SCAN is typically 20 to 30% too narrow, by our tests."], "caution": "Some of these results are doubtful; see the notes after them.", "structure": {"cell": {"a": 6.65, "b": 11.519, "c": 6.648, "beta": 109.47}, "sites": [["Mg", "4i", 0.2573, 0, 0.7463], ["Mg", "8j", 0.2447, 0.3375, 0.7469], ["Se", "2a", 0, 0, 0], ["Se", "4g", 0, 0.3331, 0], ["Se", "4h", 0, 0.1669, 0.5], ["S", "2d", 0, 0.5, 0.5]], "relaxed_in": "r²SCAN", "starting_structure": "a calculated one from the Alexandria database"}, "values": {"net_doping_per_cm3": [1e+18, 1e+19, 1e+20, 1e+21], "seebeck_coefficient_microvolt_per_K": {"300 K": [549, 355, 181, 68], "600 K": [668, 470, 279, 118], "900 K": [728, 530, 335, 155]}, "seebeck_coefficient_with_scattering_by_density_of_states_microvolt_per_K": {"300 K": [446, 256, 110, 33], "600 K": [576, 380, 197, 68], "900 K": [647, 450, 258, 100]}, "seebeck_coefficient_by_axis_microvolt_per_K": {"best conducting": {"300 K": [534, 341, 173, 69], "600 K": [662, 464, 275, 118], "900 K": [726, 528, 333, 154]}, "second": {"300 K": [548, 354, 179, 64], "600 K": [663, 465, 274, 112], "900 K": [722, 524, 328, 161]}, "third": {"300 K": [577, 380, 194, 70], "600 K": [682, 484, 290, 123], "900 K": [738, 540, 344, 149]}}, "conductivity_over_relaxation_time_1e18_per_ohm_m_s": {"300 K": [0.03, 0.29, 2.8, 26], "600 K": [0.027, 0.27, 2.7, 25], "900 K": [0.025, 0.25, 2.5, 23]}, "conductivity_over_relaxation_time_by_axis_1e18_per_ohm_m_s": {"best conducting": {"300 K": [0.038, 0.37, 3.3, 29], "600 K": [0.032, 0.31, 3.1, 28], "900 K": [0.029, 0.29, 2.8, 26]}, "second": {"300 K": [0.03, 0.3, 2.9, 25], "600 K": [0.027, 0.27, 2.6, 23], "900 K": [0.024, 0.24, 2.4, 22]}, "third": {"300 K": [0.021, 0.22, 2.3, 24], "600 K": [0.023, 0.23, 2.3, 23], "900 K": [0.023, 0.23, 2.3, 21]}}, "fermi_level_below_the_valence_band_top_eV": {"300 K": [-0.09, -0.03, 0.05, 0.19], "600 K": [-0.25, -0.13, 0.0, 0.18], "900 K": [-0.44, -0.26, -0.08, 0.15]}, "conductivity_mass_in_electron_masses": {"300 K": [0.95, 0.96, 0.99, 1.1], "600 K": [1.0, 1.0, 1.1, 1.1], "900 K": [1.1, 1.1, 1.1, 1.2]}, "seebeck_mass_in_electron_masses": {"300 K": [1.5, 1.6, 1.8, 2.3], "600 K": [1.9, 1.9, 2.0, 2.2], "900 K": [2.1, 2.1, 2.1, 2.1]}, "highest_power_factor_over_relaxation_time_1e10_W_per_m_K2_s": {"300 K": 12, "600 K": 34, "900 K": 55}, "doping_at_that_power_factor_per_cm3": {"300 K": 7e+20, "600 K": 8e+20, "900 K": 1e+21}, "seebeck_coefficient_at_that_power_factor_microvolt_per_K": {"300 K": 79, "600 K": 132, "900 K": 155}, "with_a_coefficient_of_at_least_100_microvolt_per_K": {"highest_power_factor_over_relaxation_time_1e10_W_per_m_K2_s": {"300 K": 12}, "doping_at_that_power_factor_per_cm3": {"300 K": 4e+20}, "seebeck_coefficient_at_that_power_factor_microvolt_per_K": {"300 K": 100}}, "gap_of_these_bands_eV": 2.64}, "ground_state": {"method": "r²SCAN", "program": "our DFT code", "energy_above_hull_meV_per_atom": 16, "magnetic_order": "none"}, "repeats": [{"of": "Boltzmann transport at a constant relaxation time", "report": ["VASP repeated HSE06, without spin–orbit coupling and on a coarser k-mesh, at 32 of the fit's k-points, chiefly those near the carriers' band edges. Its levels near the edges there differ from our DFT code's by up to 8 meV, and the fit was made again with those differences added. What the finer mesh and the coupling do to the bands is still our DFT code's, and is unchecked. The interpolation, the sums and what is assumed of the scattering are the same for both codes.", "The bands then have a gap of 2.64 eV.", "At the same dopings, the Seebeck coefficients in μV/K are 549, 355, 181 and 68 at 300 K; 668, 470, 279 and 118 at 600 K; 728, 530, 335 and 155 at 900 K.", "The doped conductivities over the relaxation time, in 10¹⁸/(Ω m s), are 0.03, 0.29, 2.8 and 26 at 300 K; 0.027, 0.27, 2.7 and 24 at 600 K; 0.025, 0.25, 2.5 and 23 at 900 K."], "run_times": {"this_calculation": ["Our DFT code, HSE06 single point with band energies, 6 runs (12 atoms, 8 k-points): from 14 s (bands at 5 k-points) to 19 s (bands at 6 k-points) on 16 vCPUs (AMD EPYC), summing to 1.7 min.", "BoltzTraP2, band interpolation and Boltzmann transport (12 atoms, 9 bands, 455 irreducible k-points): 5 s on 4 vCPUs (AMD EPYC).", "BoltzTraP2, band interpolation and search for valleys (12 atoms, 9 bands, 455 irreducible k-points): 3 s on 4 vCPUs (AMD EPYC)."]}}], "notes_on_the_results": {"notes": ["The bands are r²SCAN's, corrected by a fit to HSE06's own levels at 40 k-points. Near the edges the fit misses a point that is left out of it by about 3 meV, on average.", "The bands have a gap of 2.64 eV, against a gap of 2.46 eV in r²SCAN with spin–orbit coupling.", "Within 0.3 eV of their top, the valence bands have maxima at Γ (one valley) and at Γ (one valley, 0.03 eV lower).", "The highest power factor is sought among the dopings of 10¹⁷ to 10²¹ per cm³ that give the coefficient the carriers' own sign, and leave the Fermi level within 0.5 eV of the gap. At 900 K it is still rising at one of those limits. At 300 K its coefficient is under 100 μV/K in size, so the carriers' own conduction of heat would leave a poor thermoelectric."]}, "run_times": {"this_property": ["Our DFT code, r²SCAN+SOC single point with band energies, 8 runs (12 atoms, 36 k-points): from 14 s (bands at 10 k-points) to 36 s (bands at 90 k-points) on 16 vCPUs, summing to 3.2 min.", "Our DFT code, HSE06+SOC single point with band energies, 3 runs (12 atoms, 3×3×3 k-mesh, light settings): from 82 s (bands at 9 k-points) to 91 s (bands at 12 k-points) on 32 vCPUs (AMD EPYC), summing to 4.3 min.", "BoltzTraP2, band interpolation and Boltzmann transport (12 atoms, 9 bands, 455 irreducible k-points): 4 s on 4 vCPUs (AMD EPYC).", "BoltzTraP2, band interpolation and search for valleys (12 atoms, 9 bands, 455 irreducible k-points): 2 s on 4 vCPUs (AMD EPYC)."]}}